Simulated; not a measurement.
{"formula": "BaLa2O4", "space_group": "Fd-3m", "property": "point defect", "of": {"defect": "N on O's site"}, "method": {"name": "r²SCAN supercell at one k-point, searched from several starting structures in PBEsol, relaxed in VASP, given its energies by single points in our DFT code, corrected for its size, and set against HSE06's band edges", "program": "VASP 6.6.1 for the supercells' structures, with our DFT code for their energies, our DFT code for the band edges and the permittivity, our DFT code for the search for higher spins, and pydefect 0.10.1 for the correction", "known_error": "Twenty-four acceptors' levels were 0.26 eV from measured ones on average, and mostly too deep; formation energies were 0.5 eV off for Schottky and Frenkel pairs, nearly all in halides, and a like calculation of neutral oxygen vacancies was 0.8 eV off. All those tests but the oxygen vacancies' had VASP's energies for the supercells, and not our DFT code's. For those energies the cells weren't relaxed again in our DFT code, which would usually change the energies only slightly. A capture's relaxation and emission peak are more sensitive to that."}, "notes": ["The remaining notes are on the crystal's structure and ground state.", "The gap in r²SCAN is typically 20 to 30% too narrow, by our tests."], "caution": "Some of these results are doubtful; see the notes after them.", "structure": {"origin_choice": 2, "cell": {"a": 10.492}, "sites": [["Ba", "8a", 0.125, 0.125, 0.125], ["La", "16d", 0.5, 0.5, 0.5], ["O", "32e", 0.2679, 0.2679, 0.2679]], "relaxed_in": "r²SCAN", "starting_structure": "a calculated one from the Materials Project"}, "values": {"host_band_gap_eV": 4.84, "stable_charges": null, "transition_levels": [{"charges": "+3/0", "above_valence_band_eV": null, "below_conduction_band_eV": null}, {"charges": "0/-1", "above_valence_band_eV": 2.21, "below_conduction_band_eV": 2.63}], "formation_energy_with_fermi_level_at_valence_band_top_eV": {"+3": null, "+2": null, "+1": null, "0": 1.76, "-1": 3.98}, "formation_energy_with_fermi_level_in_mid_gap_eV": 1.56, "growth_for_these_energies": {"favours_the_defect": "most", "chemical_potentials_from_elements_at_0_K_eV": {"N": -1.03, "O": -4.78}, "in_equilibrium_with": ["the phases into which the crystal would decompose, in its place", "N₂ gas at 1000 K and 1 bar", "solid La₂O₃ from the Materials Project", "solid LaN from our own calculations"]}, "unpaired_electrons": {"+3": null, "0": 1, "-1": 0}, "capture_of_a_carrier": {"charge_before": 0, "captures": "electron", "zero_phonon_line_eV": 2.63, "relaxation_energy_eV": null, "mean_phonon_energy_meV": null, "huang_rhys_factor": null, "classical_barrier_to_nonradiative_capture_eV": null, "emission_peak_if_radiative_eV": null, "emission_width_at_300_K_eV": null}}, "ground_state": {"method": "r²SCAN", "program": "our DFT code", "energy_above_hull_meV_per_atom": 22, "magnetic_order": "none"}, "notes_on_the_results": {"notes": ["Charges from +3 to −1 were calculated, in a supercell of 56 atoms whose images lie 10.5 Å apart. There, at one mean-value k-point, away from Γ, VASP relaxed 21 defect structures with PBEsol, and then, with r²SCAN, the best at each charge that the defect held. A relaxation stops, often at its first step in the second functional, once it is predicted to gain under 4 meV more in the first or 8 meV in the second, and that gain is counted. One that runs out of steps may have up to 50 meV left. The size correction (after Kumagai and Oba) uses a static permittivity of 18.3.", "Aligned by the mean electrostatic potential, HSE06's valence-band top lies 0.66 eV below r²SCAN's, and its conduction-band bottom 0.15 eV above r²SCAN's, whose gap is 4.02 eV with the supercell's settings. Unless it is said below, a deep level stays put while those edges move, so its depth changes by that edge's shift.", "The formation energies and levels are from single points in our DFT code with r²SCAN, at the same k-point, on the structures that VASP relaxed: the perfect cell's and the defect's at charges of +3, +2, +1, 0 and −1. The elements' energies are our DFT code's too, as the chemical potentials are. The structures, the spins, the orbitals that decide which states count and the relaxation that follows a capture are VASP's. So are r²SCAN's own gap and band edges above.", "At a charge of −1, it has 3 La at 2.39 Å and 1 Ba at 2.61 Å, where O had 3 La at 2.45 Å and 1 Ba at 2.60 Å. At a charge of 0, with one unpaired electron and 76% of the atoms' spin on one N, it has 3 La at 2.36 to 2.61 Å and 1 Ba at 2.67 Å, where O had 3 La at 2.45 Å and 1 Ba at 2.60 Å. At a charge of +3, with two unpaired electrons and 89% of the atoms' spin on one N and one O, it has 1 O at 1.29 Å, where O had 3 La at 2.45 Å and 1 Ba at 2.60 Å (of which 1 Ba is now 5.26 Å away and 3 La are now 2.70 to 5.01 Å away), and lies 3.2 Å off the site.", "These energies put the crystal 9 meV per atom above its competing phases of other formulas, which is within the functional's error, so it is taken as level with them, which narrows the chemical potentials' range or fixes them.", "Where a closed shell's last filled and first empty orbitals lay close in energy and were at least partly localised, our DFT code relaxed it in r²SCAN both without spin and as a triplet. For the charge of +3, where they lay 0.44 eV apart, the triplet was then relaxed in VASP too, and there it lies 0.89 eV lower than the closed shell, and so takes its place. No state with opposed spins and no net moment was sought.", "At a charge of 0 the defect can capture an electron from the conduction-band bottom, which frees 2.63 eV. The energy that the atoms then give to phonons is too sensitive to the small forces that were left on the initial structure, so it isn't given, and nor is what follows from it. Any error in HSE06's gap passes into these energies.", "Much of the conduction-band bottom lies on La, whose 4f levels r²SCAN misplaces, so the defect's levels are less sure than usual.", "N₂ and O₂ are taken as no richer than at 1000 K and 1 bar, and all else is at 0 K. With the Fermi level near enough to the valence-band top, or less than 0.86 eV below the conduction-band bottom, its energy is below zero, so it would form until it had pushed the Fermi level back.", "No charge more positive than +3 was calculated, though it may reach one, so a level may be missing, and the formation energy too high. Each charge's spin was chosen at a k-point that splits degenerate levels, and in PBEsol unless another came close there or a triplet was run as above, so a higher one may be the true one. At a charge of +3 it has moved so far that it is really an interstitial beside a vacancy. Only the nearest neighbours are listed, so longer bonds may be left out. HSE06 often makes so wide a gap too narrow, by a few tenths of an eV or, in the widest, by over 2 eV, so levels may lie further from one edge or both than is given, and one just inside the true gap may be missed. The edges' error also passes into the formation energies of charged states, and of those with a shallow or localised carrier.", "With two or more holes, this defect may have a lower structure than the search found, since the atoms around it can then bond or move in more ways than were tried. So the values that this is likeliest to change aren't given, and the others are for the structures that were found.", "The remaining notes are on the crystal's structure and ground state.", "The crystal lies 22 meV per atom above another structure of this formula, one from the Materials Project in space group Pnma."]}, "run_times": {"this_property": ["Our DFT code, r²SCAN single point, 7 runs: from 4 s (14 atoms, 3×3×3 k-mesh) to 1.8 min (56 atoms, 1 k-point, spin-polarised, charged cell) on 4 vCPUs (Intel Xeon), summing to 5.6 min.", "Our DFT code, HSE06 single point with band energies (14 atoms, 16 k-points, bands at 1 k-point): 26 s on 16 vCPUs (AMD EPYC).", "Our DFT code, r²SCAN single point with band energies (14 atoms, 4×4×4 k-mesh, bands at 4 k-points): 9 s on 4 vCPUs (AMD EPYC).", "Our DFT code, r²SCAN DFPT Γ-point phonons, permittivity and Born charges with their ground state (14 atoms, 3×3×3 k-mesh, further k-points of its own for the field's response): 16 s on 16 vCPUs (AMD EPYC).", "pydefect, finite-size charge corrections, 27 runs: 2 to 6 s each on 4 vCPUs, summing to 71 s.", "Our DFT code, r²SCAN relaxation of a supercell's atoms, to compare its spins, 2 runs (56 atoms, 1 k-point): 3.7 min (5 steps) and 9.5 min (spin-polarised, 7 steps) on 4 vCPUs (Intel Xeon).", "Its runs, timed or not, include those on the perfect crystal, and any on an element, but not those behind its hull of competing phases."]}}